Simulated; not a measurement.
{"formula": "ZnC2H6", "space_group": "P2_1/c", "property": "spin–orbit splittings at the band edges", "method": {"name": "r²SCAN with spin–orbit coupling", "program": "dft", "known_error": "In our tests on 11 semiconductors with no atom heavier than tellurium, r²SCAN's split-off energies were typically 5% under the measured ones (in Carrier and Wei, arXiv:cond-mat/0403409), while its gaps are usually too narrow, and its spin splittings have had only one test against measurement (Sakano et al., arXiv:1205.3005)."}, "notes": ["The bands, and so the gap, were made self-consistent with spin–orbit coupling, with no atom moved.", "The crystal has an inversion, which with time reversal keeps every level twofold, so no band's spins are split.", "Coordinates of k are in the reciprocal axes of the conventional cell.", "The remaining notes are on the crystal's structure and ground state.", "In a crystal of molecules, the gap in r²SCAN+rVV10 was typically 35 to 45% narrower than by G₀W₀ in our tests."], "structure": {"cell": {"a": 3.822, "b": 6.676, "c": 7.662, "beta": 122.2}, "sites": [["Zn", "2a", 0, 0, 0], ["C", "4e", 0.1254, 0.1962, 0.2103], ["H", "4e", 0.1408, 0.713, 0.2736], ["H", "4e", 0.1916, 0.1576, 0.6696], ["H", "4e", 0.3898, 0.1496, 0.3598]], "relaxed_in": "r²SCAN+rVV10", "starting_structure": "a calculated one from the Materials Project"}, "values": {"r²SCAN_gap_without_the_coupling_eV": 4.69, "r²SCAN_gap_with_the_coupling_eV": 4.69, "valence_top_at": "near k = (0, 0.04, 0.37)", "conduction_bottom_at": "near k = (0.5, 0.25, −1)", "valence_spin_splitting_meV": 0, "valence_spin_splitting_coefficient_α_eV_Å": 0, "conduction_spin_splitting_meV": 0, "conduction_spin_splitting_coefficient_α_eV_Å": 0}, "ground_state": {"method": "r²SCAN+rVV10", "program": "dft", "energy_above_hull_meV_per_atom": 156, "magnetic_order": "none"}, "notes_on_the_results": {"notes": ["Without the coupling, neither edge is a threefold level that lies clear of the other bands, so no split-off energy is given."]}, "run_times": {"this_property": ["r²SCAN single point (18 atoms, 54 k-points): 3 s on 4 vCPUs (Intel Xeon).", "r²SCAN single point (18 atoms, 224 k-points): 9 s on 16 vCPUs (Intel Xeon).", "r²SCAN single point with band energies (18 atoms, 54 k-points, bands at 127 k-points): 7 s on 16 vCPUs (Intel Xeon).", "r²SCAN single point with band energies, 2 runs (18 atoms, 54 k-points): 7 s (bands at 15 k-points) and 9 s (bands at 49 k-points) on 4 vCPUs (Intel Xeon).", "r²SCAN+SOC single point with band energies (18 atoms, 54 k-points, with a search for the band edges over many further k-points): 6 s on 16 vCPUs (Intel Xeon).", "Together these used 7.1 vCPU-minutes."]}}